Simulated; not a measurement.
{"formula": "LiCuF3", "space_group": "Cc", "property": "Bader charges", "method": {"name": "r²SCAN+U (U = 3 eV on Cu), with Bader's analysis of the density", "program": "our DFT code", "known_error": "In our tests on over 100 crystals, our DFT code's and VASP's mean charges of an element differed by 0.01 e in the median, and by about 0.3 e at most, in perchlorates, where our DFT code's match a calculation with all the electrons."}, "notes": ["A Bader charge is not an oxidation state: in a salt it's usually smaller, and in an alloy it also counts how the atoms share the space.", "Our own script averages the atoms' charges, and gives any maximum of the density on a bond between two like atoms of a non-metal or metalloid to those atoms.", "The remaining notes are on the crystal's structure and ground state.", "In our tests on five chlorides and bromides, the gap in r²SCAN with a U was up to 1.5 eV too narrow. We have tested no fluoride, whose gap may be several eV too narrow.", "r²SCAN+U can choose the wrong magnetic order, or give one to a crystal that really has none.", "With a U, an order of the d orbitals can distort a crystal far more than it really does."], "values": {"mean_charges_e": {"Li": 0.92, "Cu": 1.44, "F": -0.79}, "mean_basin_volumes_Å3": {"Li": 3.0, "Cu": 8.9, "F": 13.3}}, "structure": {"cell": {"a": 8.855, "b": 5.028, "c": 5.718, "beta": 125.73}, "sites": [["Li", "4a", 0, 0.239, 0], ["Cu", "4a", 0.1977, 0.2533, 0.6106], ["F", "4a", 0.1061, 0.0371, 0.8473], ["F", "4a", 0.2599, 0.4211, 0.3102], ["F", "4a", 0.4462, 0.0929, 0.8394]], "relaxed_in": "r²SCAN+U (U = 3 eV on Cu)", "starting_structure": "a calculated one from the Alexandria database"}, "ground_state": {"method": "r²SCAN+U", "program": "our DFT code", "energy_above_hull_meV_per_atom": 14, "magnetic_order": "antiferromagnetic"}, "notes_on_the_results": {"notes": ["The remaining notes are on the crystal's structure and ground state.", "The crystal's relaxation began in space group R3c with 10 atoms in the primitive cell, and didn't keep that symmetry."]}, "run_times": {"this_property": ["Our DFT code, r²SCAN+U single point with Bader charges (20 atoms, 192 k-points, spin-polarised): 56 s on 16 vCPUs (Intel Xeon)."]}}